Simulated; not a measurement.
{"formula": "Sr2Cu4AlSi", "space_group": "P-3m1", "property": "orbital make-up of the electronic states", "method": {"name": "r²SCAN, with Löwdin's projections of the states", "program": "our DFT code", "known_error": "In our tests on 61 crystals, our DFT code and VASP agreed within 0.05 eV on a centre and 1 point on a share nine times in ten, but another choice of orbitals often changes a share by 10 to 60% of itself, and typically moves a centre by 0.1 eV, or by 0.3 for an early metal's d and 0.7 for a metal's p."}, "notes": ["Our DFT code projects the states on free atoms' orbitals, made orthogonal by Löwdin's method, and our own script averages over energy, so counts and shares are approximate.", "A shell's centre is the mean energy of the middle 80% of its filled states, over all its element's atoms, and its marks are the means around their 10% and 90% points. Its count includes its share of the bonds, so a formally empty shell has one too.", "Energies are from the Fermi level, and states are counted down to −12 eV, or −17 for Al 3p and Si 3p. A shell may have gaps between its marks, so its centre is a mean and needn't be a level. Weight in a distant band can pull a mark far out, and the centre too.", "Densities of states are of both spins, and are converged to about 5%, except beside narrow peaks and in dips. Those at the Fermi level are averaged over about 0.1 eV, so beside a steep edge they take in its tail.", "The rest of the states lies in shells that aren't named, such as most elements' outer s, or in no orbital, as between the atoms. Most metals' empty p shells aren't projected on, so their neighbours' counts and shares take in part of that weight.", "The empty d shell of Sr is projected on for the shares, and not for the counts.", "The d shell of Sr is wide enough to take in part of the neighbours' states, so its weight at the Fermi level can be too high."], "structure": {"cell": {"a": 4.189, "c": 10.687}, "sites": [["Sr", "2d", "1/3", "2/3", 0.251], ["Cu", "2d", "1/3", "2/3", 0.5318], ["Cu", "2d", "1/3", "2/3", 0.9655], ["Al", "1a", 0, 0, 0], ["Si", "1b", 0, 0, 0.5]], "relaxed_in": "r²SCAN", "starting_structure": "a calculated one from the Open Quantum Materials Database"}, "values": {"filled_shells": {"Cu 3d": {"electrons_per_atom": 9.8, "centre_eV": -3.49, "lower_mark_eV": -4.5, "upper_mark_eV": -2.6}, "Al 3p": {"electrons_per_atom": 3.1, "centre_eV": -2.55, "lower_mark_eV": -5.5, "upper_mark_eV": -0.4}, "Si 3p": {"electrons_per_atom": 3.9, "centre_eV": -3.14, "lower_mark_eV": -5.9, "upper_mark_eV": -0.7}}, "states_at_the_fermi_level_per_eV_per_atom": 0.34, "mean_states_per_eV_per_atom_in_ranges_from_the_fermi_level": {"−1.5 to 0 eV": 0.4, "−0.3 to 0 eV": 0.3, "0 to 0.3 eV": 0.38, "0 to 1.5 eV": 0.46}, "shares_at_the_fermi_level_percent": {"Sr 4d": 31, "Al 3p": 24, "Cu 3d": 12, "Si 3p": 8, "the rest": 24}, "states_at_the_fermi_level_per_eV_per_atom_of_its_element": {"Sr 4d": 0.42, "Cu 3d": 0.083, "Al 3p": 0.65, "Si 3p": 0.23}}, "ground_state": {"method": "r²SCAN", "program": "our DFT code", "energy_above_hull_meV_per_atom": 8, "magnetic_order": "none"}, "notes_on_the_results": {"notes": ["Within 1.5 eV of the Fermi level the density of states, per eV and atom and averaged over about 0.1 eV, is highest (0.62) at +0.80 eV. Within 1.5 eV of the Fermi level it is lowest (0.29) at −0.20 eV."]}, "run_times": {"this_property": ["Our DFT code, r²SCAN single point with density of states, 2 runs (8 atoms, 400 k-points, 1,944-point k-mesh for the density of states): 14 to 15 s each on 16 vCPUs (AMD EPYC).", "Of these, the runs added for the analysis of the shells (methods run: r²SCAN) used 4.0 vCPU-minutes.", "Of these, the runs added for the analysis of the Fermi level (methods run: r²SCAN) used 3.7 vCPU-minutes.", "A calculation may also rest on runs that weren't added for it."]}}